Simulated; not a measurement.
{"formula": "Ra2OAtF", "space_group": "C2/m", "property": "refractive index and optical absorption", "method": {"name": "r²SCAN with spin–orbit coupling, by independent particles, with the shift that would give HSE06's gap without the coupling, and without excitons, local fields or phonons", "program": "dft", "known_error": "In our tests it missed 15 measured gaps of compounds of Tl, Pb or Bi by 0.4 eV on average, mostly too low, and eight refractive indices were 4% too high."}, "notes": ["Each transition is smeared by 0.1 eV, which limits how well an onset is placed.", "The remaining notes are on the crystal's structure and ground state.", "Nearly all the compounds of At and Ra from which the hull is built are copies of like elements' compounds, so a missing competing phase is likelier than usual.", "Spin–orbit coupling, left out unless a result names it, is strong in At. In our r²SCAN tests it raised four astatides' formation energies by 0.2 eV per At atom, lowered KAtF₄'s by as much, and narrowed the astatides' gaps by up to 0.9 eV.", "The gap in r²SCAN+rVV10 is typically 20 to 30% too narrow, by our tests."], "values": {"refractive_index_at_long_wavelengths": 1.92, "electronic_permittivity": 3.69, "refractive_index_at_589_nm": 1.98, "refractive_index_at_589_nm_by_polarisation": {"at 24° from c": 1.95, "along b": 1.99, "at 53° from a": 2.0}, "birefringence_at_long_wavelengths": 0.038, "birefringence_at_589_nm": 0.046, "abbe_number": 20, "onset_of_direct_absorption_at_1_per_μm_eV": 3.46, "onset_above_band_gap_eV": 0.1, "onset_of_direct_absorption_at_10_per_μm_eV": 4.77, "direct_absorption_at_589_nm_per_μm": 0, "efficiency_of_an_ideal_solar_cell_0.5_μm_thick_by_direct_absorption_percent": 1.4}, "structure": {"cell": {"a": 14.648, "b": 4.484, "c": 11.033, "beta": 119.41}, "sites": [["Ra", "4i", 0.0345, 0, 0.3002], ["Ra", "4i", 0.349, 0, 0.9406], ["O", "4i", 0.469, 0, 0.8265], ["At", "4i", 0.3294, 0, 0.3664], ["F", "4i", 0.1534, 0, 0.9311]], "relaxed_in": "r²SCAN+rVV10", "starting_structure": "a guess, made by putting other elements into another crystal's structure, with its cell estimated from like compounds, by learned potentials and a fit to DFT's volumes"}, "ground_state": {"method": "r²SCAN+rVV10", "program": "dft", "energy_above_hull_meV_per_atom": 0, "magnetic_order": "none"}, "notes_on_the_results": {"notes": ["Every transition is moved up by 0.73 eV, which without the coupling would make the least direct gap 3.64 eV, as in HSE06. The coupling narrows r²SCAN's least direct gap by 0.25 eV, to 2.66 eV, which the shift makes 3.39 eV. It narrows r²SCAN's band gap by 0.10 eV, and the same change turns the 3.46 eV in HSE06 into 3.36 eV.", "Some polarisation reaches 1 per μm at 3.43 eV, and at 3.64 eV all of them do, a spread of 0.21 eV. The first polarisation lies along b and the last along c, 90° apart.", "Up to 10 eV, the mean ε₂, smoothed by 0.1 eV, has a peak of 4.5 at 6.8 eV.", "Without the coupling, by the same functional and shift, absorption would reach 1 per μm at 3.81 eV, which is 0.35 eV above its band gap of 3.46 eV; the spread between polarisations would be 0.33 eV; the index at 589 nm would be 1.95; the Abbe number would be 25.0; a film's efficiency would be 0.3%.", "HSE06's own gap with the coupling is 2.99 eV, where this spectrum takes 3.36."]}, "run_times": {"this_property": ["r²SCAN single point, 2 runs (10 atoms): 20 s (30 k-points) and 47 s (120 k-points) on 4 vCPUs (Intel Xeon).", "r²SCAN single point with band energies (10 atoms, 30 k-points, bands at 87 k-points): 8 s on 16 vCPUs (AMD EPYC).", "r²SCAN single point with band energies (10 atoms, 30 k-points, bands at 28 k-points): 44 s on 4 vCPUs (Intel Xeon).", "HSE06 single point with band energies (10 atoms, 30 k-points, bands at 5 k-points): 24 s on 32 vCPUs (Intel Xeon).", "r²SCAN+SOC single point with band energies (10 atoms, 30 k-points, with a search for the band edges over many further k-points): 7.2 min on 16 vCPUs (Intel Xeon).", "r²SCAN+SOC single point with independent-particle optics (10 atoms, 36 k-points, 972-point k-mesh for the optics, 152 empty bands): 39 min on 32 vCPUs (Intel Xeon).", "r²SCAN single point with independent-particle optics (10 atoms, 36 k-points, 972-point k-mesh for the optics, 76 empty bands): 3.4 min on 16 vCPUs (Intel Xeon).", "r²SCAN single point with independent-particle optics (10 atoms, 81 k-points, 76 empty bands, k·p interpolation between the k-points): 24 min on 4 vCPUs (Intel Xeon).", "Together these used 26 vCPU-hours."]}}